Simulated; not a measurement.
{"material": "Pm-3m ZrIr₃(100) on Im-3m Ir₃Ge₇(100)", "family": "joints between two conductors", "design": {"substrate": "Ir3Ge7", "film": "ZrIr3", "fit": 1}, "method": "One abrupt interface between two stoichiometric slabs in vacuum, at 0 K, with the film strained to the substrate. Indices are on the axes of each space group's standard setting. Each crystal was relaxed beforehand in r²SCAN+rVV10 in VASP. The learned potential PET-MAD ranked its faces and endings, and with D3 chose the arrangement, and but for magnetic metals and some other magnets set the film's thinning and inner displacements and each slab's far face, which DFT holds as they are. r²SCAN+rVV10 in our DFT code (PAW, 480 eV, dipole correction) relaxed up to 6 Å on each side of the interface, and the same atoms of each slab alone, for up to three pairs of endings. The values are those of the pair with the highest work of separation less the cost of its two cuts, which is the potential's less what the bare slabs gain in DFT.", "check_against_measurements": {"summary": "The works were compared with published values for 30 pairs. The 6 pairs of solid elements, whose values rest on estimated surface energies, were 0.27 J/m² off (root mean square), but the 24 of a metal on a carbide, nitride or boride, mostly measured as liquid drops and then raised by 28% (the median by which the solid metals' calculated surface energies exceed their liquids' measured surface tensions), were 1.3 J/m² too high on average, and their differences hardly beat predicting none (1.15 against 1.26 J/m²). The work functions of 41 faces, nearly all of elements, were 0.31 eV off, and 0.11 eV too low on average. Works between other compounds, and the distance, are unchecked. About a fifth of the library was added after this comparison: most of its magnets, ordered alloys and semimetals, every crystal of over 24 atoms, and those with Pr, Nd or a noble gas.", "properties": {"work of separation": {"bar": "missed, with an error in a change of 1.18 J/m², against a bar of 0.45 and 1.44 for predicting no change", "least_change_taken_as_resolved": "1.45 J/m²"}, "contact potential": {"bar": "missed, with an error in a change of 0.41 eV, against a bar of 0.30 and 0.82 for predicting no change", "least_change_taken_as_resolved": "0.45 eV"}}}, "warnings": ["Nothing tests how far the two crystals would react in time, or whether this interface could be grown. Other faces, endings or oxygen contents can give very different values."], "caution": "Some of these results are doubtful; see the notes after them.", "substrate": {"formula": "Ir3Ge7", "space_group": "Im-3m", "lattice_lengths_A": [8.674, 8.674, 8.674], "face": "(100)", "cells_in_the_ending": 1, "outer_planes_before_relaxing": "Ge, IrGe₄ at 0.7 Å, Ir₄Ge₄ at 2.2 Å (the cut goes through a plane of Ge₂, and leaves it partly filled, with Ge)", "on_the_relaxed_bare_face": "each element's outermost atom lies at a depth of 0.0 Å for Ge and 1.3 Å for Ir", "bare_work_function_eV": 4.57}, "film": {"formula": "ZrIr3", "space_group": "Pm-3m", "lattice_lengths_A": [3.943, 3.943, 3.943], "face": "(100)", "cells_in_the_ending": 1, "outer_planes_before_relaxing": "Ir₂, ZrIr at 2.0 Å", "on_the_relaxed_bare_face": "each element's outermost atom lies at a depth of 0.0 Å for Ir and 1.9 Å for Zr", "note": "The lattice lengths are the unstrained crystal's, and the bare levels the strained film's.", "bare_work_function_eV": 5.13}, "fit": "5 cells of ZrIr₃(100) on 1 of Ir₃Ge₇(100), with [02-1] along [001], in 75.2 Å² and 120 atoms; the film is strained by −1.6% and −1.6% in the plane and +1.4% along its normal", "values": {"work_of_separation_J_per_m2": 4.05, "shortest_distance_across_A": 2.42, "contact_potential_eV": 0.56}, "standard_errors": {"work_of_separation_J_per_m2": 0.09, "contact_potential_eV": 0.09, "shortest_distance_across_A": 0.01}, "definitions": {"work_of_separation_J_per_m2": "The energy to part the interface into two relaxed slabs, with the film still strained.", "shortest_distance_across_A": "The shortest distance between an atom of the substrate and one of the film.", "contact_potential_eV": "The film's work function less the substrate's, on the bare faces that join.", "standard_errors": "Rough allowances for tied endings, a field in a slab, charge in r²SCAN's bands or a semimetal's gap on the k-mesh. They aren't statistical, and leave out the method's own error."}, "search": ["the learned potential PET-MAD, with D3's dispersion, relaxed 48 placings of 6 pairs of endings, and has a work of separation of 4.16 J/m² for this one", "Ir₃Ge₇ ends, before relaxing and in one cell of its face, in Ge, IrGe₄ at 0.7 Å, Ir₄Ge₄ at 2.2 Å (the cut goes through a plane of Ge₂, and leaves it partly filled, with Ge)", "ZrIr₃ ends, before relaxing and in one cell of its face, in Ir₂, ZrIr at 2.0 Å"], "other_endings": ["in the same DFT with Ir₃Ge₇ ending in Ge₂, IrGe₄ at 0.7 Å, Ir₄Ge₄ at 2.2 Å, which ranks 0.12 J/m² behind: contact potential +0.73 eV and work of separation 3.88 J/m², with a bare work function of 4.39 eV for Ir₃Ge₇ and Ir–Ge nearest across (its joined cell's furthest atom, of Ge, moved 1.61 Å; less sure, for a rearranged joined cell and a rearranged bare slab)", "in the same DFT with Ir₃Ge₇ ending in IrGe₄, Ir₄Ge₄ at 1.5 Å, IrGe₄ at 2.9 Å, which ranks 0.20 J/m² behind: contact potential +0.42 eV and work of separation 3.95 J/m², with a bare work function of 4.71 eV for Ir₃Ge₇ and Ir–Ge nearest across (its joined cell's furthest atom, of Ge, moved 1.11 Å)", "another pair of endings ties with the first, in this ranking or in the potential's alone, so its values could have come first"], "bonding": "shortest distance across 2.42 Å (Ir–Ge, the film's atom first); contacts within 1.17 times their covalent radii and 0.7 Å of both atoms' shortest: Ir–Ge 30.6 per nm² at 2.42–2.80 Å, Ir–Ir 4.0 per nm² at 2.51–2.99 Å", "structure": {"cell_A": [[8.674, 0.0, 0.0], [0.0, 8.674, 0.0], [0.0, 0.0, 38.4]], "symbols": "Ge Ge Ge Ge Ge Ir Ir Ir Ir Ir Ge Ge Ge Ge Ir Ge Ge Ge Ge Ge Ge Ge Ge Ge Ge Ir Ir Ir Ir Ir Ge Ge Ge Ge Ir Ge Ge Ge Ge Ge Ge Ge Ge Ge Ge Ir Ir Ir Ir Ir Ge Ge Ge Ge Ir Ge Ge Ge Ge Ge Zr Ir Ir Ir Zr Ir Ir Ir Zr Ir Ir Ir Zr Ir Ir Ir Zr Ir Ir Ir Zr Ir Ir Ir Zr Ir Ir Ir Zr Ir Ir Ir Zr Ir Ir Ir Zr Ir Ir Ir Zr Ir Ir Ir Zr Ir Ir Ir Zr Ir Ir Ir Zr Ir Ir Ir Zr Ir Ir Ir", "substrate_atoms": 60, "positions_from_the_learned_potential_A": [[8.18, 4.31, 7.01], [1.31, 7.27, 7.82], [7.23, 1.35, 7.81], [7.21, 7.25, 7.82], [1.31, 1.34, 7.82], [4.13, 4.26, 8.29], [8.57, 2.92, 9.39], [8.58, 5.71, 9.39], [5.67, 8.64, 9.37], [2.88, 8.64, 9.38], [4.23, 1.9, 8.58], [4.23, 6.63, 8.79], [1.76, 4.3, 8.24], [6.48, 4.3, 9.06], [4.41, 4.36, 10.79], [7.15, 1.43, 10.72], [1.42, 7.15, 10.7], [1.43, 1.48, 10.7], [7.17, 7.21, 10.73], [4.29, 8.67, 11.45], [0.02, 4.32, 11.45], [5.77, 2.9, 12.18], [2.92, 5.75, 12.14], [2.93, 2.92, 12.12], [5.78, 5.78, 12.19], [8.67, 8.67, 12.24], [4.34, 7.29, 13.63], [4.34, 1.39, 13.63], [1.39, 4.34, 13.63], [7.29, 4.34, 13.63], [0.0, 6.51, 13.63], [0.0, 2.17, 13.63], [6.51, 0.0, 13.63], [2.17, 0.0, 13.63], [8.67, 0.01, 15.02], [2.95, 5.75, 15.06], [5.81, 2.86, 15.11], [5.8, 5.8, 15.09], [2.93, 2.89, 15.09], [0.04, 4.32, 15.74], [4.22, 8.67, 15.83], [1.53, 7.24, 16.48], [7.19, 1.41, 16.68], [7.19, 7.24, 16.62], [1.47, 1.43, 16.54], [4.37, 4.33, 16.49], [0.05, 2.96, 17.83], [0.1, 5.75, 17.75], [5.57, 8.61, 17.79], [2.82, 0.0, 18.08], [4.49, 1.8, 19.15], [4.23, 6.83, 19.27], [2.31, 4.38, 18.01], [6.5, 4.46, 17.89], [4.47, 4.26, 19.23], [7.5, 2.49, 19.89], [1.03, 7.5, 19.48], [1.59, 1.68, 19.58], [6.69, 8.34, 19.86], [8.4, 5.14, 20.03], [0.62, 7.68, 31.39], [8.43, 5.08, 31.33], [1.49, 5.95, 29.4], [7.56, 6.81, 29.4], [0.62, 7.68, 27.37], [8.42, 5.08, 27.41], [1.48, 5.95, 25.41], [7.57, 6.82, 25.41], [0.63, 7.7, 23.4], [8.43, 5.05, 23.4], [1.52, 5.97, 21.5], [7.52, 6.8, 21.56], [2.35, 4.21, 31.39], [1.49, 1.61, 31.33], [3.22, 2.48, 29.4], [0.62, 3.34, 29.4], [2.35, 4.21, 27.37], [1.48, 1.61, 27.41], [3.22, 2.47, 25.42], [0.61, 3.32, 25.39], [2.35, 4.18, 23.46], [1.51, 1.58, 23.32], [3.28, 2.54, 21.23], [0.68, 3.33, 21.4], [5.82, 5.95, 31.39], [4.96, 3.34, 31.33], [6.69, 4.21, 29.4], [4.09, 5.08, 29.4], [5.82, 5.95, 27.37], [4.95, 3.35, 27.41], [6.7, 4.19, 25.4], [4.08, 5.08, 25.42], [5.83, 5.94, 23.49], [4.94, 3.35, 23.39], [6.52, 4.23, 21.32], [4.03, 5.13, 21.57], [7.56, 2.48, 31.39], [6.69, 8.55, 31.33], [8.43, 0.74, 29.4], [5.82, 1.61, 29.4], [7.56, 2.48, 27.37], [6.69, 8.55, 27.41], [8.43, 0.75, 25.39], [5.83, 1.63, 25.39], [7.57, 2.47, 23.33], [6.68, 8.58, 23.41], [8.54, 0.64, 21.16], [5.81, 1.54, 21.35], [4.09, 0.74, 31.39], [3.22, 6.81, 31.33], [4.96, 7.68, 29.4], [2.35, 8.55, 29.4], [4.09, 0.74, 27.37], [3.22, 6.81, 27.41], [4.96, 7.7, 25.42], [2.35, 8.56, 25.42], [4.08, 0.78, 23.4], [3.21, 6.84, 23.46], [4.95, 7.6, 21.54], [2.46, 8.5, 21.32]], "relaxed_positions_A": [[8.18, 4.31, 7.01], [1.31, 7.27, 7.82], [7.23, 1.35, 7.81], [7.21, 7.25, 7.82], [1.31, 1.34, 7.82], [4.13, 4.26, 8.29], [8.57, 2.92, 9.39], [8.58, 5.71, 9.39], [5.67, 8.64, 9.37], [2.88, 8.64, 9.38], [4.23, 1.9, 8.58], [4.23, 6.63, 8.79], [1.76, 4.3, 8.24], [6.48, 4.3, 9.06], [4.41, 4.36, 10.79], [7.15, 1.43, 10.72], [1.42, 7.15, 10.7], [1.43, 1.48, 10.7], [7.17, 7.21, 10.73], [4.29, 8.67, 11.45], [0.02, 4.32, 11.45], [5.77, 2.9, 12.18], [2.92, 5.75, 12.14], [2.93, 2.92, 12.12], [5.78, 5.78, 12.19], [8.67, 8.67, 12.24], [4.34, 7.29, 13.63], [4.34, 1.39, 13.63], [1.39, 4.34, 13.63], [7.29, 4.34, 13.63], [0.0, 6.51, 13.63], [0.0, 2.17, 13.63], [6.51, 0.0, 13.63], [2.17, 0.0, 13.63], [8.67, 0.02, 15.03], [2.96, 5.74, 15.06], [5.8, 2.88, 15.1], [5.78, 5.79, 15.08], [2.94, 2.91, 15.09], [0.03, 4.33, 15.76], [4.25, 8.68, 15.8], [1.53, 7.25, 16.48], [7.21, 1.4, 16.71], [7.2, 7.26, 16.62], [1.46, 1.43, 16.59], [4.38, 4.33, 16.51], [0.08, 2.99, 17.9], [0.1, 5.77, 17.77], [5.55, 8.61, 17.81], [2.85, -0.04, 18.06], [4.44, 1.76, 19.15], [4.22, 6.77, 19.28], [2.31, 4.36, 17.99], [6.5, 4.46, 17.92], [4.45, 4.18, 19.24], [7.44, 2.46, 19.89], [1.04, 7.53, 19.43], [1.58, 1.67, 19.55], [6.67, 8.3, 19.87], [8.37, 5.13, 20.01], [0.6, 7.66, 31.41], [8.4, 5.06, 31.34], [1.46, 5.92, 29.42], [7.53, 6.79, 29.42], [0.59, 7.66, 27.39], [8.4, 5.06, 27.43], [1.45, 5.93, 25.41], [7.54, 6.79, 25.41], [0.6, 7.67, 23.41], [8.41, 5.03, 23.4], [1.5, 5.96, 21.45], [7.49, 6.77, 21.55], [2.33, 4.19, 31.41], [1.46, 1.59, 31.34], [3.2, 2.45, 29.42], [0.59, 3.32, 29.42], [2.33, 4.19, 27.39], [1.46, 1.59, 27.43], [3.19, 2.45, 25.42], [0.59, 3.31, 25.41], [2.32, 4.17, 23.43], [1.48, 1.56, 23.34], [3.23, 2.49, 21.28], [0.63, 3.31, 21.39], [5.8, 5.92, 31.41], [4.93, 3.32, 31.34], [6.67, 4.19, 29.42], [4.06, 5.06, 29.42], [5.8, 5.93, 27.39], [4.93, 3.32, 27.43], [6.67, 4.17, 25.4], [4.05, 5.05, 25.42], [5.79, 5.92, 23.49], [4.91, 3.33, 23.39], [6.55, 4.22, 21.38], [4.0, 5.11, 21.53], [7.54, 2.46, 31.41], [6.67, 8.53, 31.34], [8.4, 0.72, 29.42], [5.8, 1.59, 29.42], [7.53, 2.46, 27.39], [6.66, 8.53, 27.43], [8.4, 0.73, 25.4], [5.8, 1.6, 25.4], [7.54, 2.45, 23.35], [6.66, 8.56, 23.41], [8.53, 0.61, 21.12], [5.76, 1.52, 21.36], [4.07, 0.72, 31.41], [3.2, 6.79, 31.34], [4.93, 7.66, 29.42], [2.33, 8.53, 29.42], [4.06, 0.72, 27.39], [3.19, 6.79, 27.43], [4.93, 7.67, 25.42], [2.32, 8.54, 25.43], [4.06, 0.74, 23.42], [3.18, 6.82, 23.46], [4.93, 7.56, 21.54], [2.41, 8.49, 21.39]], "largest_force_eV_per_A": 0.038}, "notes_on_the_results": {"warnings": ["The joined cell has rearranged, moving an atom of Ge in Ir₃Ge₇ by 1.4 Å, and another search could end elsewhere.", "Alone, the slab of Ir₃Ge₇ has rearranged, moving an atom of Ge by 3.3 Å. Its bare levels are that slab's, and the work is measured against it."]}, "run_times": ["structure search with the learned potential PET-MAD and D3 (120 atoms): 503 s on 16 vCPUs (AMD EPYC).", "r²SCAN+rVV10 relaxation of a slab in our DFT code, 7 runs (60 to 120 atoms): 60 to 633 s each on 16 vCPUs (AMD EPYC, Intel Xeon).", "r²SCAN+rVV10 single point of a slab in our DFT code, 7 runs (60 to 120 atoms): 54 to 566 s each on 16 vCPUs (AMD EPYC, Intel Xeon)."]}